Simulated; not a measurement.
{"material": "amorphous Zr₅₈Ta₄₂ oxide", "family": "amorphous high-κ oxides", "design": {"base": "Zr", "second": "Ta", "second_percent": 42, "third": null, "third_percent": 0, "fourth": null, "fourth_percent": 0, "nitrogen": 0}, "nominal_atomic_percent": {"O": 68.85, "Ta": 13.08, "Zr": 18.07}, "method": "One cell of this glass, which learned potentials quenched from the melt and DFT then relaxed. One cell's values scatter about the glass's. Springs kept the hot anions from pairing. So fast a quench leaves more disorder than a real glass has, and the composition may really crystallise or unmix. VASP then calculated the cells in r²SCAN+rVV10 at one k-point, without spin. A cell counts as relaxed if no force is over 0.15 eV/Å. A learned potential proposes how the ions follow a strain or a field, and directions in which it slides are pinned. That can leave one cell's modulus a fifth too high. The moduli are Voigt's averages, an upper bound. Neighbours are counted within 1.32 times the cation's usual distance to its three nearest anions, and their means are over the cations. The mean bond length averages each kind of bond's median. The formation energy is from the elements' crystals and molecules, whose runs had their own cutoff and k-meshes, with no correction. The electrons' responses are plain r²SCAN's. The spectrum is of independent electrons on a finer mesh, with the empty bands raised by HSE06's shift. Tauc's line is fitted where α is 30,000 to 200,000 per cm, and no gap is given where it ends well below the cells' lowest transitions. The index is at 633 nm, from ε∞ in a finite field, with that spectrum's dispersion.", "check_against_measurements": {"summary": "Against measurements on dense films and bulk glasses of oxides and oxynitrides, this method's mean error, and its root-mean-square error in a change, were: density 1% low and 5% (45 cases); Young's modulus 18% low and 21% (29 cases); index 1% high and 3% (34 cases); dielectric constant κ 3% low and 37% (76 cases); Tauc gap 13% low and 23% (31 cases, and 1 with no value). Over amorphous materials of all sorts, they were 1% high and 2% for 50 bond lengths, and 1% high and 13% for 53 coordination numbers. No formation energy or thermal conductivity was compared.", "properties": {"density": {"bar": "met", "least_change_taken_as_resolved": "12%"}, "Young's modulus": {"bar": "missed, with an error in a change of 21% (23% among films), against a bar of 11% and 64% for predicting no change", "least_change_taken_as_resolved": "26%"}, "refractive index": {"bar": "missed, with an error in a change of 4.1% among films, against a bar of 3.5% and 19% for predicting no change", "least_change_taken_as_resolved": "7%"}, "dielectric constant κ": {"bar": "missed, with an error in a change of 37% (45% among films), against a bar of 15% and 90% for predicting no change", "least_change_taken_as_resolved": "57%"}, "Tauc gap": {"bar": "missed, with an error in a change of 23%, against a bar of 9% and 39% for predicting no change", "least_change_taken_as_resolved": "26%"}, "mean bond length": {"bar": "missed, with an error in a change of 2.7% among films, against a bar of 2% and 22% for predicting no change", "least_change_taken_as_resolved": "4%"}, "mean coordination number": {"bar": "missed, with an error in a change of 13% (15% among films), against a bar of 10% and 69% for predicting no change", "least_change_taken_as_resolved": "17%"}}}, "known_limit": "In the comparison with measurements, five of nine films with much La or Zr had a calculated κ of 1.6 to 1.8 times the measured one, though two of LaLuO₃ had a third too little. So a rise in κ that comes from adding either may not be real.", "atoms_in_the_cell": {"O": 71, "Ta": 14, "Zr": 18}, "density_g_per_cm3": 6.852, "youngs_modulus_gpa": 126.178, "mean_coordination": 6.438, "mean_bond_length_angstrom": 2.08, "formation_energy_ev_per_atom": -3.366, "static_dielectric_constant": 21.985, "refractive_index": 2.197, "tauc_gap_ev": 4.618, "bulk_modulus_gpa": 114.41, "shear_modulus_gpa": 47.933, "electronic_dielectric_constant": 4.64, "hse06_gap_between_levels_at_gamma_ev": 4.566, "failures": [], "structure_from_the_learned_potential": {"cubic_cell_side_angstrom": 11.035, "positions_angstrom": {"O": [[3.751, 3.724, 1.351], [2.868, 9.997, 2.813], [7.238, 4.41, 9.822], [6.622, 8.387, 2.108], [10.254, 6.118, 3.311], [4.754, 8.116, 9.665], [10.33, 1.145, 6.613], [9.903, 3.277, 3.032], [9.036, 9.414, 7.179], [6.067, 3.677, 4.96], [9.24, 3.262, 5.752], [9.307, 7.427, 9.772], [9.459, 6.679, 6.268], [9.024, 9.33, 1.567], [2.876, 1.489, 8.707], [6.43, 2.592, 7.757], [3.007, 9.951, 9.479], [6.476, 9.106, 4.897], [2.157, 0.252, 5.778], [0.164, 3.465, 7.913], [0.56, 1.64, 9.6], [3.363, 6.193, 10.527], [5.788, 0.096, 1.814], [9.187, 3.881, 0.774], [10.039, 10.763, 4.575], [1.238, 4.242, 3.185], [9.678, 4.976, 9.12], [7.133, 1.954, 0.599], [1.979, 7.902, 8.439], [5.149, 6.046, 1.601], [9.147, 8.21, 4.274], [2.874, 3.182, 6.867], [0.705, 8.875, 6.016], [8.834, 10.348, 9.903], [3.833, 8.549, 6.185], [8.029, 2.048, 4.028], [6.467, 3.501, 2.378], [1.983, 6.209, 1.731], [4.536, 10.763, 4.585], [5.633, 6.417, 5.353], [6.76, 0.871, 5.966], [4.994, 2.809, 10.12], [4.274, 10.72, 7.411], [0.782, 10.66, 7.895], [9.057, 0.906, 1.847], [3.795, 5.081, 4.115], [2.451, 3.988, 9.747], [10.013, 6.275, 0.938], [0.965, 2.607, 5.35], [6.881, 6.8, 9.886], [3.401, 0.974, 0.438], [0.376, 5.308, 5.69], [4.668, 4.857, 8.13], [0.724, 4.126, 0.467], [6.684, 9.224, 10.637], [4.054, 7.815, 3.454], [2.801, 5.854, 6.4], [3.712, 1.791, 3.155], [8.805, 2.223, 9.468], [7.551, 6.403, 1.078], [7.169, 7.311, 7.43], [0.548, 10.878, 0.741], [4.241, 8.551, 1.106], [7.709, 4.626, 6.936], [1.761, 8.401, 0.489], [6.348, 0.586, 9.849], [7.505, 6.208, 3.707], [0.532, 8.657, 2.912], [0.853, 0.89, 3.295], [1.925, 7.084, 4.231], [6.456, 9.707, 7.82]], "Ta": [[8.188, 2.642, 2.16], [7.306, 2.802, 5.885], [3.73, 3.273, 8.659], [2.58, 4.823, 0.536], [2.642, 0.497, 3.907], [5.816, 7.448, 0.552], [6.947, 2.477, 9.562], [10.826, 4.705, 2.148], [2.854, 7.972, 10.061], [2.311, 8.001, 2.418], [5.696, 10.407, 6.093], [3.77, 6.899, 5.25], [10.452, 10.263, 6.433], [8.665, 5.869, 10.591]], "Zr": [[5.709, 5.162, 3.414], [8.78, 7.422, 2.38], [10.603, 10.399, 2.329], [5.142, 10.15, 9.273], [2.439, 9.593, 7.269], [10.962, 7.225, 4.902], [1.25, 1.79, 7.34], [8.052, 8.731, 8.95], [7.607, 7.367, 5.433], [1.871, 0.383, 10.413], [9.868, 4.789, 6.969], [4.865, 1.95, 1.306], [5.152, 9.544, 2.906], [7.785, 10.807, 0.415], [6.463, 5.59, 8.204], [10.303, 1.818, 4.594], [2.113, 4.345, 5.163], [10.501, 3.22, 9.896]]}}, "structure_relaxed_by_dft": {"cubic_cell_side_angstrom": 10.878, "positions_angstrom": {"O": [[4.133, 3.985, 1.581], [3.042, 9.633, 3.202], [7.039, 4.292, 9.463], [6.724, 8.424, 1.875], [10.159, 6.083, 3.349], [4.232, 7.984, 9.607], [9.965, 1.356, 6.271], [9.87, 3.162, 2.5], [8.621, 9.337, 6.88], [6.223, 3.694, 4.603], [9.371, 3.656, 5.286], [8.565, 7.41, 10.268], [9.522, 6.772, 6.132], [9.201, 8.957, 1.606], [2.875, 1.403, 8.493], [5.666, 2.993, 7.754], [2.555, 9.858, 9.298], [6.417, 9.106, 4.96], [2.238, 0.446, 5.788], [0.168, 3.603, 7.846], [0.493, 1.625, 9.459], [2.136, 5.83, 9.891], [6.061, 0.127, 2.097], [8.711, 3.491, 0.308], [9.94, 10.791, 4.26], [1.163, 3.951, 3.431], [9.492, 5.136, 9.147], [7.116, 1.425, 0.267], [1.518, 7.911, 8.065], [3.924, 6.389, 0.87], [9.017, 8.171, 4.187], [2.868, 3.316, 6.982], [0.59, 9.036, 5.703], [8.59, 10.114, 9.871], [3.527, 8.578, 5.865], [8.183, 2.024, 3.823], [6.507, 3.195, 2.107], [1.701, 5.894, 1.797], [4.714, 0.021, 4.702], [5.692, 6.465, 6.095], [6.937, 1.091, 6.118], [5.173, 2.714, 10.215], [4.164, 10.527, 7.313], [0.487, 10.669, 7.563], [9.103, 0.661, 1.681], [3.983, 4.952, 4.237], [2.745, 3.095, 10.327], [9.307, 5.725, 1.182], [1.11, 2.64, 5.431], [6.308, 6.573, 9.764], [4.082, 0.462, 0.017], [0.569, 5.428, 5.766], [4.281, 4.987, 8.752], [0.697, 4.031, 0.477], [6.264, 9.167, 10.389], [4.526, 7.349, 3.358], [3.011, 5.882, 6.482], [3.709, 1.653, 2.827], [8.692, 2.262, 8.804], [6.665, 5.976, 1.278], [7.641, 6.834, 7.653], [0.937, 10.795, 0.859], [4.251, 8.754, 1.351], [7.68, 4.323, 6.838], [1.79, 8.162, 0.552], [6.173, 0.583, 8.695], [7.177, 6.263, 3.875], [0.806, 8.432, 2.894], [1.08, 0.886, 3.274], [2.199, 6.885, 4.132], [6.112, 9.097, 7.667]], "Ta": [[8.223, 2.355, 1.81], [7.55, 2.845, 5.493], [3.924, 3.151, 8.608], [2.695, 4.734, 0.488], [2.8, 0.47, 3.964], [5.512, 7.45, 0.455], [6.892, 2.229, 9.289], [0.061, 4.784, 2.189], [2.368, 7.69, 9.702], [2.617, 7.739, 2.301], [5.787, 10.449, 6.278], [3.974, 6.865, 5.289], [10.059, 10.313, 6.139], [8.12, 5.597, 10.477]], "Zr": [[5.596, 4.917, 3.047], [8.447, 7.176, 2.487], [10.702, 10.126, 2.334], [4.713, 10.114, 9.292], [2.226, 9.603, 7.093], [0.163, 7.24, 4.77], [1.172, 1.852, 7.316], [7.78, 8.636, 8.808], [7.621, 7.447, 5.624], [2.056, 0.731, 10.365], [9.728, 4.938, 6.928], [5.013, 1.9, 1.246], [5.264, 9.467, 3.119], [7.738, 10.155, 0.761], [6.132, 5.386, 7.923], [10.455, 2.083, 4.279], [2.212, 4.388, 5.286], [10.265, 3.24, 9.73]]}}, "run_times": ["melt and quench on the learned potential PET-MAD-S 1.6 (with VASP's single points, to correct its pressure), 6 runs (96 to 103 atoms): 2,937 to 6,684 s each on 4 vCPUs (AMD EPYC, Intel Xeon).", "r²SCAN+rVV10 relaxation in VASP, 6 runs (96 to 103 atoms): 292 to 2,525 s each on 16 vCPUs (AMD EPYC, Intel Xeon).", "r²SCAN response to a field in VASP, 4 runs (96 to 103 atoms): 1,552 to 2,463 s each on 16 vCPUs (AMD EPYC).", "r²SCAN+rVV10 force constants in VASP, 4 runs (96 to 103 atoms): 435 to 682 s each on 16 vCPUs (AMD EPYC, Intel Xeon).", "r²SCAN+rVV10 elastic constants in VASP, 6 runs (96 to 103 atoms): 807 to 1,195 s each on 16 vCPUs (AMD EPYC, Intel Xeon).", "HSE06 levels in VASP, 4 runs (96 to 103 atoms): 176 to 228 s each on 16 vCPUs (AMD EPYC, Intel Xeon).", "r²SCAN optical spectrum in VASP, 4 runs (96 to 103 atoms): 609 to 1,010 s each on 16 vCPUs (AMD EPYC, Intel Xeon)."]}